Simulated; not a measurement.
{"formula": "Ba2MgGa3Sn4", "space_group": "P-4m2", "property": "orbital make-up of the electronic states", "method": {"name": "r²SCAN, with Löwdin's projections of the states", "program": "our DFT code", "known_error": "In our tests on 61 crystals, our DFT code and VASP agreed within 0.05 eV on a centre and 1 point on a share nine times in ten, but another choice of orbitals often changes a share by 10 to 60% of itself, and typically moves a centre by 0.1 eV, or by 0.3 for an early metal's d and 0.7 for a metal's p."}, "notes": ["Our DFT code projects the states on free atoms' orbitals, made orthogonal by Löwdin's method, and our own script averages over energy, so counts and shares are approximate.", "A shell's centre is the mean energy of the middle 80% of its filled states, over all its element's atoms, and its marks are the means around their 10% and 90% points. Its count includes its share of the bonds, so a formally empty shell has one too.", "Energies are from the Fermi level, and states are counted down to −17 eV. A shell may have gaps between its marks, so its centre is a mean and needn't be a level. Weight in a distant band can pull a mark far out, and the centre too.", "Densities of states are of both spins, and are converged to about 5%, except beside narrow peaks and in dips. Those at the Fermi level are averaged over about 0.1 eV, so beside a steep edge they take in its tail.", "The rest of the states lies in shells that aren't named, such as most elements' outer s, or in no orbital, as between the atoms. Most metals' empty p shells aren't projected on, so their neighbours' counts and shares take in part of that weight.", "The empty d shell of Ba is projected on for the shares, and not for the counts.", "The d shell of Ba is wide enough to take in part of the neighbours' states, so its weight at the Fermi level can be too high.", "These states are calculated without spin–orbit coupling, which would split Ba 5p and Sn 5p.", "The remaining notes are on the crystal's structure and ground state.", "r²SCAN puts grey tin, the reference for Sn, about 0.1 eV per atom too far below white tin, the metal (against the real difference in Mehl et al., arXiv:2010.07168). So a metal's formation energy can be about 0.1 eV too high for each Sn atom, as our fit to measured intermetallics also finds, with a wide scatter. That changes its energy above the hull only where elemental Sn is a competing phase."], "values": {"filled_shells": {"Ba 5p": {"electrons_per_atom": 6.0, "centre_eV": -14.4, "lower_mark_eV": -14.5, "upper_mark_eV": -14.1}, "Ga 4s": {"electrons_per_atom": 1.3, "centre_eV": -6.53, "lower_mark_eV": -9.6, "upper_mark_eV": -2.2}, "Ga 4p": {"electrons_per_atom": 2.3, "centre_eV": -3.67, "lower_mark_eV": -8.6, "upper_mark_eV": -1.0}, "Sn 5s": {"electrons_per_atom": 1.5, "centre_eV": -7.4, "lower_mark_eV": -9.7, "upper_mark_eV": -2.8}, "Sn 5p": {"electrons_per_atom": 3.1, "centre_eV": -2.78, "lower_mark_eV": -7.1, "upper_mark_eV": -0.8}}, "states_at_the_fermi_level_per_eV_per_atom": 0.28, "mean_states_per_eV_per_atom_in_ranges_from_the_fermi_level": {"−1.5 to 0 eV": 0.36, "−0.3 to 0 eV": 0.29, "0 to 0.3 eV": 0.3, "0 to 1.5 eV": 0.44}, "shares_at_the_fermi_level_percent": {"Sn 5p": 39, "Ga 4p": 19, "Ba 5d": 14, "Ga 4s": 11, "Sn 5s": 7, "the rest": 9}, "states_at_the_fermi_level_per_eV_per_atom_of_its_element": {"Ba 5d": 0.21, "Ga 4s": 0.11, "Ga 4p": 0.18, "Sn 5s": 0.053, "Sn 5p": 0.28}}, "structure": {"cell": {"a": 5.059, "c": 10.882}, "sites": [["Ba", "2g", 0, 0.5, 0.2506], ["Mg", "1a", 0, 0, 0], ["Ga", "1b", 0.5, 0.5, 0], ["Ga", "2g", 0, 0.5, 0.6196], ["Sn", "1c", 0.5, 0.5, 0.5], ["Sn", "1d", 0, 0, 0.5], ["Sn", "2g", 0, 0.5, 0.8692]], "relaxed_in": "r²SCAN", "starting_structure": "a calculated one from the Alexandria database"}, "ground_state": {"method": "r²SCAN", "program": "our DFT code", "energy_above_hull_meV_per_atom": 47, "magnetic_order": "none"}, "notes_on_the_results": {"notes": ["Within 1.5 eV of the Fermi level the density of states, per eV and atom and averaged over about 0.1 eV, is highest (0.56) at the upper end of that range. Within 1.5 eV of the Fermi level it is lowest (0.28) at −0.15 eV."]}, "run_times": {"this_property": ["Our DFT code, r²SCAN single point with density of states, 2 runs (10 atoms, 196 k-points, 1,014-point k-mesh for the density of states): 33 to 36 s each on 16 vCPUs (AMD EPYC).", "Of these, the runs added for the analysis of the shells (methods run: r²SCAN) used 8.8 vCPU-minutes.", "Of these, the runs added for the analysis of the Fermi level (methods run: r²SCAN) used 9.6 vCPU-minutes.", "A calculation may also rest on runs that weren't added for it."]}}